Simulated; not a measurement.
{"formula": "Ca2MnV2O8·2H2O", "space_group": "P-1", "property": "effective masses", "method": {"name": "r²SCAN+U without spin–orbit coupling or phonons, as the bare bands' conductivity masses, averaged over each edge's carriers at 300 K", "program": "The DFT code and BoltzTraP2 26.3.1"}, "notes": ["A carrier's mass is the harmonic mean over directions.", "The distance to the next band is the least at one k-point, among the states within 0.1 eV of the edge.", "A density-of-states mass is that of one band with both spins which would hold as many carriers.", "The moments are held in their order, which a real crystal may have lost at 300 K. Another order, even of nearly the same energy, can halve or double a heavy mass.", "These masses can depend strongly on the U, and with the same U two codes differed by a quarter in one of our tests. Real carriers in such a crystal may hop as small polarons, which are left out.", "Coordinates of k are in the reciprocal axes of the conventional cell.", "The remaining notes are on the crystal's structure and ground state.", "In our tests on oxides of divalent Mn or Ni, the gap in r²SCAN with a U was mostly too narrow, by up to 1.8 eV.", "r²SCAN+U can choose the wrong magnetic order, or give one to a crystal that really has none."], "caution": "Some of these results are doubtful; see the notes after them.", "structure": {"cell": {"a": 5.736, "b": 5.809, "c": 6.781, "alpha": 90.63, "beta": 75.35, "gamma": 72.05}, "sites": [["Ca", "2i", 0.3167, 0.4112, 0.7617], ["Mn", "1a", 0, 0, 0], ["V", "2i", 0.3526, 0.247, 0.2319], ["O", "2i", 0.0727, 0.148, 0.6976], ["O", "2i", 0.1161, 0.3, 0.104], ["O", "2i", 0.2953, 0.4795, 0.4137], ["O", "2i", 0.3686, 0.7497, 0.9364], ["O", "2i", 0.3893, 0.9794, 0.3343], ["H", "2i", 0.0776, 0.7476, 0.3399], ["H", "2i", 0.1933, 0.0577, 0.5668]], "relaxed_in": "r²SCAN+U (U = 1.7 eV on Mn and 1 eV on V)", "starting_structure": "a calculated one from the Open Quantum Materials Database"}, "values": {"electron_mass_mₑ": 5.2, "electron_masses_by_direction_mₑ": {"at 13° from [1−10]": 3.4, "at 17° from [110]": 5.3, "at 12° from the normal to the ab plane": 11}, "electron_density_of_states_mass_mₑ": 5.4, "effective_density_of_conduction_states_at_300_K_per_cm3": 3.2e+20, "conduction_bottom_at": "Γ", "distance_to_the_next_conduction_band_of_its_spin_eV": 0.01, "distance_to_the_conduction_bottom_of_the_other_spin_eV": 0.08, "hole_mass_mₑ": 5.1, "hole_masses_by_direction_mₑ": {"at 8° from [1−10]": 2.5, "at 15° from [110]": 7.3, "at 11° from c": 22}, "hole_density_of_states_mass_mₑ": 3.2, "effective_density_of_valence_states_at_300_K_per_cm3": 1.4e+20, "valence_top_at": "zone-boundary point k = (0.5, 0, 0)", "distance_to_the_next_valence_band_of_its_spin_eV": 0.52, "distance_to_the_valence_top_of_the_other_spin_eV": 1.63}, "ground_state": {"method": "r²SCAN+U", "program": "dft", "energy_above_hull_meV_per_atom": 0, "magnetic_order": "ferromagnetic", "kind_of_order_is_decided_in_this_method": false}, "notes_on_the_results": {"notes": ["The remaining notes are on the crystal's structure and ground state.", "The magnetic order is undecided, since the lowest states are too close to rank with confidence."], "on_the_method": {"known_error": "We have no test on magnets or on bands as narrow as its electrons' and holes', whose masses depend strongly on the functional and the U, and whose real carriers often hop as small polarons."}}, "run_times": {"this_property": ["r²SCAN+U single point with band energies, 4 runs (19 atoms, 240 k-points, spin-polarised): from 45 s to 68 s (both of those: bands at 320 k-points) on 16 vCPUs (Intel Xeon), summing to 3.5 min.", "BoltzTraP2, band interpolation and Boltzmann transport (19 atoms, 9 bands, 389 irreducible k-points): 6 s on 4 vCPUs (AMD EPYC).", "Together these used 57 vCPU-minutes."]}}